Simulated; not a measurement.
{"formula": "Pb2As3O6Cl", "space_group": "Pnma", "property": "effective masses", "method": {"name": "r²SCAN+rVV10 without spin–orbit coupling or phonons, as the bare bands' conductivity masses, averaged over each edge's carriers at 300 K", "program": "The DFT code and BoltzTraP2 26.3.1", "known_error": "Without spin–orbit coupling, masses in compounds of Tl, Pb, Bi, Po or At can be far off, and in our tests on two lead chalcogenides were about four times the measured ones or more."}, "notes": ["The layers lie in the bc plane.", "A carrier's mass is the harmonic mean over directions.", "The distance to the next band is the least at one k-point, among the states within 0.1 eV of the edge.", "Spin–orbit coupling on its heavy atoms can change the masses markedly.", "Coordinates of k are in the reciprocal axes of the conventional cell.", "The remaining notes are on the crystal's structure and ground state.", "The gap in r²SCAN+rVV10 is typically 20 to 30% too narrow, by our tests.", "With spin–orbit coupling a gap in r²SCAN+rVV10 is usually too narrow, so it needn't be nearer the real one than the gap without."], "caution": "The crystal's structure or ground state is in some doubt; see the notes after the results.", "structure": {"cell": {"a": 19.363, "b": 5.364, "c": 8.104}, "sites": [["Pb", "4c", 0.0583, 0.25, 0.1083], ["Pb", "4c", 0.358, 0.25, 0.3295], ["As", "4c", 0.0425, 0.25, 0.6769], ["As", "4c", 0.1794, 0.25, 0.4573], ["As", "4c", 0.3317, 0.25, 0.7527], ["O", "4c", 0.138, 0.25, 0.6526], ["O", "4c", 0.3952, 0.25, 0.6], ["O", "8d", 0.0448, 0.0081, 0.8233], ["O", "8d", 0.127, 0.0018, 0.3724], ["Cl", "4c", 0.2147, 0.25, 0.0431]], "relaxed_in": "r²SCAN+rVV10", "starting_structure": "a measured one from the Crystallography Open Database"}, "values": {"electron_mass_mₑ": 1.2, "electron_masses_by_direction_mₑ": {"along a": 0.97, "along b": 1.2, "along c": 1.6}, "electron_mass_within_layers_mₑ": 1.4, "electron_density_of_states_mass_mₑ": 1.8, "effective_density_of_conduction_states_at_300_K_per_cm3": 6.2e+19, "conduction_bottom_at": "near k = (0, 0, 0.37)", "distance_to_the_next_conduction_band_eV": 0.0, "hole_mass_mₑ": 2.3, "hole_masses_by_direction_mₑ": {"along a": 1.8, "along c": 2.2, "along b": 3.9}, "hole_mass_within_layers_mₑ": 2.8, "hole_density_of_states_mass_mₑ": 3.3, "effective_density_of_valence_states_at_300_K_per_cm3": 1.5e+20, "valence_top_at": "near k = (0, 0, 0.17)", "distance_to_the_next_valence_band_eV": 0.0}, "ground_state": {"method": "r²SCAN+rVV10", "program": "dft", "energy_above_hull_meV_per_atom": 0, "magnetic_order": "none"}, "notes_on_the_results": {"notes": ["The remaining notes are on the crystal's structure and ground state.", "The ground state's band edges weren't searched for again with spin–orbit coupling, so its gap with that may be too wide."]}, "run_times": {"this_property": ["r²SCAN+rVV10 single point with band energies, 7 runs (48 atoms, 12 k-points): from 7 s (bands at 2 k-points) to 2.3 min (bands at 320 k-points) on 16 vCPUs (AMD EPYC), summing to 11 min.", "BoltzTraP2, band interpolation and Boltzmann transport (48 atoms, 14 bands, 544 irreducible k-points): 11 s on 4 vCPUs (AMD EPYC).", "Together these used 2.8 vCPU-hours."]}}